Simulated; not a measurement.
{"formula": "YCuSnS3", "space_group": "P2_1/m", "property": "relaxed structure and formation energy", "method": {"name": "r²SCAN", "program": "dft", "known_error": "On compounds other than oxides and halides in our tests, it missed measured formation enthalpies by 0.06 eV per atom and volumes by 1.6% on average. Its competing phases and elements may have used one too. Put on one zero, their energies agreed within 0.13 meV per atom in nine of ten, but about one magnetic run in fifty ended in another state."}, "notes": ["A learned potential took the relaxation's first steps, and DFT finished it. No distortion of lower symmetry was looked for, except any that an order of spins or orbitals brings, so the crystal may be unstable against one.", "The values with spin–orbit coupling rest on a further run, with no atom moved. All the others leave it out.", "The hull is built from a list of measured and predicted phases of these elements, in the same method. Most of those were relaxed by a learned potential and then loosely by DFT, which in a few left the potential's cell as it was.", "In our tests the cohesive energies of 22 transition metals missed by 0.4 eV per atom on average, and a compound carries its elements' errors in proportion.", "A label such as S1 counts that element's sites, in the structure's order.", "Our list of phases has no other structure of this formula, so none was compared.", "r²SCAN puts Cu's and Ag's filled d levels too high, so such a compound's gap is typically 0.6 to 1.1 eV too narrow, and can close."], "values": {"formation_energy_eV_per_atom": -1.209, "energy_above_hull_meV_per_atom": 27, "cohesive_energy_eV_per_atom": 4.57, "band_gap_eV": 1.52, "gap_is_direct": false, "least_direct_gap_eV": 1.76, "density_g_per_cm3": 4.6, "volume_Å3_per_atom": 22.09, "magnetic_order": "none", "formation_energy_with_spin_orbit_eV_per_atom": -1.204, "band_gap_with_spin_orbit_eV": 1.5, "least_direct_gap_with_spin_orbit_eV": 1.74, "dimensions_of_bonding": 3, "is_polar": false, "nearest_neighbours_Å": {"Cu–S": 2.33, "Sn–S": 2.68, "Y–S": 2.74}, "neighbours": {"Y": "6 S (4 at 2.74 and 2 at 2.75 Å) and 2 Cu at 3.22 Å [YS₆ octahedron, angles 86 to 94°]", "Cu": "4 S (2 at 2.33, 1 at 2.34 and 1 at 2.45 Å), 1 Sn at 3.14 Å and 2 Y at 3.22 Å [CuS₄ tetrahedron, angles 106 to 113°]", "Sn": "3 S (2 at 2.68 and 1 at 2.70 Å) [SnS₃ trigonal pyramid]", "S1": "2 Cu at 2.34 and 2.45 Å (113° apart), 1 Sn at 2.70 Å and 2 Y at 2.75 Å", "S2": "1 Cu at 2.33 Å, 1 Sn at 2.68 Å and 2 Y at 2.74 Å"}, "lowest_mixture_of_other_formulas": [{"formula": "Y2S3", "space_group": "Ia-3", "share_of_atoms": 0.417, "formation_energy_eV_per_atom": -2.408, "structure_is_by_analogy": true}, {"formula": "SnS", "space_group": "Pnma", "share_of_atoms": 0.278, "formation_energy_eV_per_atom": -0.488, "structure_is_from": "the Materials Project"}, {"formula": "Cu3SnS4", "space_group": "I-42m", "share_of_atoms": 0.222, "formation_energy_eV_per_atom": -0.435, "structure_is_from": "Alexandria"}, {"formula": "Cu", "share_of_atoms": 0.083}], "energy_above_that_mixture_meV_per_atom": 27}, "structure": {"cell": {"a": 4.006, "b": 10.279, "c": 6.708, "beta": 106.36}, "sites": [["Y", "2a", 0, 0, 0], ["Cu", "2e", 0.4539, 0.25, 0.9482], ["Sn", "2e", 0.5911, 0.25, 0.5095], ["S", "2e", 0.0671, 0.25, 0.153], ["S", "4f", 0.3735, 0.0692, 0.7312]], "relaxed_in": "r²SCAN", "before_relaxation": {"source": "a calculated one from the Alexandria database", "space_group": "P2_1/m", "cell": {"a": 3.995, "b": 10.3, "c": 6.745, "beta": 106.33}, "sites": [["Y", "2a", 0, 0, 0], ["Cu", "2e", 0.4518, 0.25, 0.9458], ["Sn", "2e", 0.6107, 0.25, 0.5104], ["S", "2e", 0.0679, 0.25, 0.1548], ["S", "4f", 0.3709, 0.0685, 0.729]]}}, "notes_on_the_results": {"notes": ["Through its 6 S, Y shares edges with 2 Y and 4 Cu, and corners with 2 Y (Y–S–Y 138°) and 6 Sn. Through its 4 S, Cu shares edges with 4 Y and 1 Sn, and corners with 2 Cu (Cu–S–Cu 113°) and 2 Sn. Through its 3 S, Sn shares an edge with 1 Cu, and corners with 6 Y and 2 Cu.", "The formation energy is relative to hcp Y (ferromagnetic in r²SCAN, unlike the real metal; the moments lower that metal by about 40 meV per Y atom), fcc Cu, grey Sn and orthorhombic S₈.", "The Y₂S₃ in the mixture lies 9 meV per atom below a measured form, which is in space group P2_1/m (COD 4030479).", "No moments survive from a start with parallel spins.", "The band gap is indirect, from Γ to the zone-boundary point k = (0, 0, 0.5). The least direct gap lies at the zone-boundary point k = (0, 0, 0.5). Here k is in the reciprocal axes of the conventional cell."]}, "run_times": {"relaxation_and_ground_state": ["The learned potential PET-MAD, first guess at the structure, which DFT may not use (12 atoms): 14 s on 4 vCPUs (AMD EPYC).", "r²SCAN single point, 3 runs (12 atoms): from 11 s (24 k-points) to 22 s (162 k-points) on 4 vCPUs (AMD EPYC), summing to 50 s.", "r²SCAN relaxation (12 atoms, 40 k-points, 5 steps): 18 s on 4 vCPUs (AMD EPYC).", "r²SCAN single point with band energies (12 atoms, 40 k-points, bands at 109 k-points): 9 s on 16 vCPUs (AMD EPYC).", "r²SCAN single point with band energies, 2 runs (12 atoms, 40 k-points): 12 s (bands at 21 k-points) and 12 s (bands at 10 k-points) on 4 vCPUs (AMD EPYC).", "r²SCAN+SOC single point with band energies (12 atoms, 24 k-points, bands at 13 k-points): 10 s on 16 vCPUs (AMD EPYC).", "Together these used 12 vCPU-minutes."]}}